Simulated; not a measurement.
{"formula": "CoO", "space_group": "Fm-3m", "property": "the electronic and static permittivities, Born charges and optical vibrations at Γ", "method": {"name": "the dielectric response, starting from the crystal as relaxed in r²SCAN+D4", "program": "our DFT code", "run_in": "PBEsol+U", "as_run": ["Perturbation theory here doesn't take r²SCAN+D4 with spin, so the crystal was relaxed again in PBEsol+U, with a U of 3.32 eV on Co. Its cell is then 0.9% larger, and its gap on the k-mesh is 2.19 eV."], "in_general": "Perturbation theory gives the electronic permittivity and Born charges, without dispersion corrections. Where it can't take the ground state's functional, the crystal is relaxed in another. Harmonic vibrations give the ions' part. Against measurements, r²SCAN's electronic permittivity was typically 5% off (HSE06's 2%), at worst 31% high or 66% low, and the top frequency 3%. Across 120 crystals, r²SCAN's static permittivity was typically 4% off below 20, and 21% above. Our DFT code gives the electrons' response and force constants. A repeat uses VASP. Our own scripts take slopes where VASP gives only forces or Berry phases, impose symmetry and sum rules, find the modes, and apply Gonze and Lee's formulas.", "caveats": ["In our tests on other crystals, without a U, PBEsol's electronic permittivity was typically 10% above measurement, and more at narrow gaps."]}, "notes": ["Our DFT code calculated the response to a field and the vibrations at Γ by perturbation theory in PBEsol+U, for the relaxed crystal, in its magnetic order and averaged over that order's domains."], "structure": {"cell": {"a": 4.222}, "sites": [["Co", "4a", 0, 0, 0], ["O", "4b", 0.5, 0.5, 0.5]], "relaxed_in": "r²SCAN+D4", "starting_structure": "a measured one from the Crystallography Open Database"}, "values": {"electronic_permittivity": 6.57, "static_permittivity": 15.5, "refractive_index": 2.563, "birefringence": 0, "lowest_optical_vibration_at_Γ_in_cm⁻¹": 346, "highest_vibration_at_Γ_without_the_longitudinal_shift_in_cm⁻¹": 346, "highest_vibration_at_Γ_with_the_longitudinal_shift_in_cm⁻¹": 530}, "notes_on_the_results": {"notes": ["Perturbation theory here doesn't take r²SCAN+D4 with spin, so the crystal was relaxed again in PBEsol+U, with a U of 3.32 eV on Co. Its cell is then 0.9% larger, and its gap on the k-mesh is 2.19 eV. In our tests on other crystals, without a U, PBEsol's electronic permittivity was typically 10% above measurement, and more at narrow gaps.", "Electronic permittivity ε∞, with the ions held: 6.57. Well below the gap and above the vibrations, the mean gives a refractive index of 2.563.", "Born charges in e, as means over directions: Co +2.27, O −2.27.", "Static permittivity, with the ions free and the cell held: 15.5. The ions' part comes from the vibration at 346 cm⁻¹, whose kinetic energy is 79% O and 21% Co.", "Optical vibrations at Γ, without the longitudinal shift, in cm⁻¹: 346* (×3). Those marked * are infrared-active. With the field that a long polar wave brings, the highest frequency in any direction is 530 cm⁻¹."]}, "run_times": {"this_calculation": ["Our DFT code, PBEsol+U single point, 6 runs (4 atoms, spin-polarised): from 2 s (196 k-points, light settings) to 10 s (256 k-points) on 4 vCPUs (Intel Xeon), summing to 40 s.", "Our DFT code, PBEsol+U search for the lowest filling of the orbitals, 2 runs (4 atoms, 64 k-points, spin-polarised, light settings): 6 to 19 s each on 4 vCPUs (Intel Xeon).", "Our DFT code, PBEsol+U relaxation (4 atoms, 256 k-points, spin-polarised, 4 steps): 5 s on 4 vCPUs (Intel Xeon).", "Our DFT code, PBEsol+U single point with band energies, 3 runs (4 atoms, 1,323 k-points, spin-polarised): from 8 s (bands at 7 k-points) to 19 s (bands at 156 k-points) on 4 vCPUs (Intel Xeon), summing to 39 s.", "Our DFT code, PBEsol+U DFPT Γ-point phonons, permittivity and Born charges with their ground state (4 atoms, 392 k-points, 392-point k-mesh for the field's response in a reduced basis, spin-polarised): 8.1 min on 4 vCPUs (Intel Xeon).", "Together these used 40 vCPU-minutes."]}}